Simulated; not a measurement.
{"formula": "C8H10KNO6S", "space_group": "P-1", "property": "orbital make-up of the electronic states", "method": {"name": "r²SCAN+rVV10, with Löwdin's projections of the states", "program": "our DFT code", "known_error": "In our tests on 61 crystals, our DFT code and VASP agreed within 0.05 eV on a centre and 1 point on a share nine times in ten, but another choice of orbitals often changes a share by 10 to 60% of itself, and typically moves a centre by 0.1 eV, or by 0.3 for an early metal's d and 0.7 for a metal's p."}, "notes": ["Our DFT code projects the states on free atoms' orbitals, made orthogonal by Löwdin's method, and our own script averages over energy, so counts and shares are approximate.", "A shell's centre is the mean energy of the middle 80% of its filled states, over all its element's atoms, and its marks are the means around their 10% and 90% points. Its count includes its share of the bonds, so a formally empty shell has one too.", "Energies are from the valence-band top, and states are counted down to −12 eV, or −17 for K 3p. A shell may have gaps between its marks, so its centre is a mean and needn't be a level. Weight in a distant band can pull a mark far out, and the centre too.", "The shares of the highest filled and the lowest empty state are means over any states that are degenerate with them. Those within 0.3 eV can differ, since a flatter band nearby can outweigh that state.", "The rest of the states lies in shells that aren't named, such as most elements' outer s, or in no orbital, as between the atoms. Most metals' empty p shells aren't projected on, so their neighbours' counts and shares take in part of that weight.", "The remaining notes are on the crystal's structure and ground state.", "The gap in r²SCAN+rVV10 is typically 20 to 30% too narrow, by our tests."], "caution": "Some of these results are doubtful; see the notes after them.", "structure": {"cell": {"a": 6.724, "b": 6.882, "c": 12.021, "alpha": 88.08, "beta": 81.43, "gamma": 78.88}, "sites": [["K", "2i", 0.2042, 0.2073, 0.0529], ["C", "2i", 0.1007, 0.6392, 0.3375], ["C", "2i", 0.1075, 0.7026, 0.4448], ["C", "2i", 0.2792, 0.6059, 0.2605], ["C", "2i", 0.2925, 0.7319, 0.4755], ["C", "2i", 0.3809, 0.8878, 0.7589], ["C", "2i", 0.4399, 0.8317, 0.6372], ["C", "2i", 0.4639, 0.633, 0.2895], ["C", "2i", 0.4715, 0.6954, 0.3972], ["O", "2i", 0.0429, 0.8433, 0.1031], ["O", "2i", 0.1133, 0.1249, 0.2794], ["O", "2i", 0.2095, 0.591, 0.9636], ["O", "2i", 0.2729, 0.5383, 0.1532], ["O", "2i", 0.3809, 0.1853, 0.4101], ["O", "2i", 0.4065, 0.8064, 0.0408], ["N", "2i", 0.285, 0.7967, 0.5854], ["H", "2i", 0.0316, 0.2705, 0.4949], ["H", "2i", 0.0411, 0.3851, 0.6873], ["H", "2i", 0.1276, -0.0166, 0.2709], ["H", "2i", 0.1429, 0.8184, 0.6333], ["H", "2i", 0.216, 0.1419, 0.3281], ["H", "2i", 0.2172, 0.9402, 0.7823], ["H", "2i", 0.4263, 0.7573, 0.8102], ["H", "2i", 0.3862, 0.2828, 0.5787], ["H", "2i", 0.3996, 0.3957, 0.7728], ["H", "2i", 0.4637, 1.0012, 0.7779], ["S", "2i", 0.2306, 0.7097, 0.0567]], "relaxed_in": "r²SCAN+rVV10", "starting_structure": "a measured one from the Crystallography Open Database"}, "values": {"filled_shells": {"K 3p": {"electrons_per_atom": 6.0, "centre_eV": -11.72, "lower_mark_eV": -11.8, "upper_mark_eV": -11.6}, "C 2p": {"electrons_per_atom": 2.7, "centre_eV": -4.9, "lower_mark_eV": -9.4, "upper_mark_eV": -1.0}, "O 2p": {"electrons_per_atom": 4.8, "centre_eV": -3.86, "lower_mark_eV": -7.8, "upper_mark_eV": -1.3}, "N 2p": {"electrons_per_atom": 3.7, "centre_eV": -5.82, "lower_mark_eV": -10.4, "upper_mark_eV": -0.7}, "H 1s": {"electrons_per_atom": 0.6, "centre_eV": -5.91, "lower_mark_eV": -9.5, "upper_mark_eV": -3.4}, "S 3p": {"electrons_per_atom": 1.3, "centre_eV": -6.92, "lower_mark_eV": -10.1, "upper_mark_eV": -4.0}}, "shares_within_0.3_eV_of_the_valence_band_top_percent": {"C 2p": 62, "N 2p": 21, "O 2p": 15, "H 1s": 1, "the rest": 2}, "shares_within_0.3_eV_of_the_conduction_band_bottom_percent": {"C 2p": 81, "O 2p": 9, "H 1s": 3, "S 3p": 1, "the rest": 7}, "shares_of_the_highest_filled_state_percent": {"C 2p": 63, "N 2p": 19, "O 2p": 15, "the rest": 2}, "shares_of_the_lowest_empty_state_percent": {"C 2p": 80, "O 2p": 10, "H 1s": 3, "the rest": 7}}, "ground_state": {"method": "r²SCAN+rVV10", "program": "our DFT code", "energy_above_hull_meV_per_atom": 157, "magnetic_order": "none"}, "notes_on_the_results": {"notes": ["What a shell has below the lowest energy that is counted, as in the 2s bands of N, O and F, is left out, so its count can be short. That limit may run through a band here, so the marks and centres of N 2p and S 3p may depend on it.", "The highest energy at which K 3p holds most of the states is −11.64 eV, and the next band begins 0.20 eV above that."]}, "run_times": {"this_property": ["Our DFT code, r²SCAN+rVV10 single point with density of states (54 atoms, 48 k-points, 360-point k-mesh for the density of states): 3.3 min on 16 vCPUs (AMD EPYC)."]}}